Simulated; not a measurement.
{"formula": "Ba3CuTa2O9", "space_group": "C2/m", "property": "relaxed structure and formation energy", "method": {"name": "r²SCAN", "program": "dft", "known_error": "On oxides and halides in our tests, it missed measured formation enthalpies by 0.07 eV per atom and volumes by 1% on average. Its competing phases and elements may have used any of our builds. Put on one zero, their energies agreed within 0.13 meV per atom in nine of ten, but about one magnetic run in fifty ended in another state."}, "notes": ["A learned potential took the relaxation's first steps, and DFT finished it. No distortion of lower symmetry was looked for, except any that an order of spins or orbitals brings, so the crystal may be unstable against one.", "The values with spin–orbit coupling rest on a further run, with no atom moved and the spins started along c. All the others leave it out.", "The hull is built from a list of measured and predicted phases of these elements, in the same method. Most of those were relaxed by a learned potential and then loosely by DFT, which in a few left the potential's cell as it was.", "In our tests the cohesive energies of 22 transition metals missed by 0.4 eV per atom on average, and a compound carries its elements' errors in proportion.", "A label such as Ba1 counts that element's sites, in the structure's order.", "The formation energy is relative to bcc Ba, fcc Cu, bcc Ta and O₂ molecules.", "Our list of phases has no other structure of this formula, so none was compared.", "Its gap is called direct or indirect in the zone of the magnetic cell, which is twice as large as the crystal's primitive cell and folds its bands.", "r²SCAN can choose the wrong magnetic order, or give one to a crystal that really has none."], "caution": "Some of these results are doubtful; see the notes after them.", "structure": {"cell": {"a": 9.886, "b": 5.854, "c": 7.119, "beta": 92.72}, "sites": [["Ba", "2a", 0, 0, 0], ["Ba", "4i", 0.336, 0, 0.3391], ["Cu", "2c", 0, 0, 0.5], ["Ta", "4i", 0.3293, 0, 0.8245], ["O", "2b", 0, 0.5, 0], ["O", "4e", 0.25, 0.25, 0], ["O", "4i", 0.1593, 0, 0.6737], ["O", "8j", 0.0941, 0.2629, 0.322]], "relaxed_in": "r²SCAN", "before_relaxation": {"source": "a calculated one from the Open Quantum Materials Database", "space_group": "P-3m1", "cell": {"a": 5.775, "c": 7.104}, "sites": [["Ba", "1a", 0, 0, 0], ["Ba", "2d", "1/3", "2/3", 0.3387], ["Cu", "1b", 0, 0, 0.5], ["Ta", "2d", "1/3", "2/3", 0.8238], ["O", "3e", 0.5, 0, 0], ["O", "6i", 0.1712, 0.8288, 0.675]]}}, "values": {"formation_energy_eV_per_atom": -2.963, "energy_above_hull_meV_per_atom": 0, "cohesive_energy_eV_per_atom": 6.4, "band_gap_eV": 1.0, "gap_is_direct": false, "least_direct_gap_eV": 1.1, "density_g_per_cm3": 7.92, "volume_Å3_per_atom": 13.72, "magnetic_order": "antiferromagnetic", "kind_of_order_is_decided_in_this_method": true, "net_moment_μB_per_formula_unit": 0.0, "formation_energy_with_spin_orbit_eV_per_atom": -2.962, "band_gap_with_spin_orbit_eV": 0.99, "dimensions_of_bonding": 3, "is_polar": false, "nearest_neighbours_Å": {"Ta–O": 1.91, "Cu–O": 1.96, "Ba–O": 2.84}, "neighbours": {"Ba1 and Ba2": "12 O at 2.84 to 3.02 Å [BaO₁₂ cuboctahedron]", "Cu": "6 O (2 at 1.96 and 4 at 2.23 Å, the nearest two 180° apart) [CuO₆ octahedron, uneven bonds]", "Ta": "6 O at 1.91 to 2.10 Å [TaO₆ octahedron]", "O1 and O2": "2 Ta at 2.05 to 2.10 Å (180° apart) and 4 Ba at 2.87 to 2.97 Å", "O3": "1 Ta at 1.95 Å, 1 Cu at 1.96 Å (Ta–O–Cu 174°) and 4 Ba (1 at 2.87, 2 at 2.93 and 1 at 3.02 Å)", "O4": "1 Ta at 1.91 Å, 1 Cu at 2.23 Å (Ta–O–Cu 177°) and 4 Ba (2 at 2.84, 1 at 2.88 and 1 at 2.91 Å)"}, "shortest_distances_of_other_pairs_Å": {"Ba–Ta": 3.46, "Ba–Cu": 3.51, "Ba–Ba": 3.88, "Cu–Ta": 3.9}, "lowest_mixture_of_other_formulas": [{"formula": "Ba5Ta4O15", "space_group": "P-3m1", "share_of_atoms": 0.8, "formation_energy_eV_per_atom": -3.315, "structure_is_from": "the Materials Project"}, {"formula": "BaCuO2", "space_group": "Cmcm", "share_of_atoms": 0.133, "formation_energy_eV_per_atom": -1.864, "structure_is_from": "the Materials Project"}, {"formula": "CuO", "space_group": "C2/c", "share_of_atoms": 0.067, "formation_energy_eV_per_atom": -0.771, "structure_is_from": "the Materials Project"}], "energy_above_that_mixture_meV_per_atom": -11}, "notes_on_the_results": {"notes": ["In a separate calculation of its elastic constants at 0 K, a strain lowered the structure's energy, so it came out mechanically unstable. These values are for it undistorted.", "The crystal's relaxation began in space group P-3m1 with 15 atoms in the primitive cell, and didn't keep that symmetry.", "Through its 12 O, Ba1 shares faces with 6 Ba, 2 Cu and 6 Ta, and corners with 12 Ba. Through its 12 O, Ba2 shares faces with 6 Ba, 3 Cu and 5 Ta, and corners with 12 Ba. Through its 6 O, Cu shares faces with 8 Ba, and corners with 6 Ta. Through its 6 O, Ta shares faces with 8 Ba, and corners with 3 Cu and 3 Ta (Ta–O–Ta 180°).", "Without a U, the gap in r²SCAN of a compound with moments on an open d shell can be several times too narrow."]}, "run_times": {"relaxation_and_ground_state": ["The learned potential PET-MAD, first guess at the structure, which DFT may not use (15 atoms): 12 s on 4 vCPUs (AMD EPYC).", "r²SCAN single point, 6 runs (15 atoms): from 13 s (144 k-points, light settings) to 33 s (144 k-points, spin-polarised, light settings) on 4 vCPUs (AMD EPYC), summing to 2.0 min.", "r²SCAN single point, 15 runs (spin-polarised): from 8 s (15 atoms, 100 k-points, light settings) to 36 s (30 atoms, 108 k-points) on 16 vCPUs (AMD EPYC), summing to 4.0 min.", "r²SCAN relaxation, 3 runs (spin-polarised): from 21 s (15 atoms, 243 k-points, 6 steps) to 27 s (30 atoms, 45 k-points, 7 steps) on 16 vCPUs (AMD EPYC), summing to 71 s.", "r²SCAN single point with band energies, 4 runs (30 atoms, spin-polarised): from 16 s (24 k-points, bands at 12 k-points) to 68 s (108 k-points, bands at 76 k-points) on 16 vCPUs (AMD EPYC), summing to 2.8 min.", "r²SCAN+SOC single point with band energies (30 atoms, 24 k-points, bands at 12 k-points): 29 s on 16 vCPUs (AMD EPYC).", "Together these used 2.4 vCPU-hours."]}}